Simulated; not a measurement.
{"formula": "V2O3", "space_group": "R-3c", "property": "relaxed structure and ground state", "method": {"name": "optB86b-vdW", "program": "VASP 6.6.1", "in_general": "The crystal is relaxed with density functional theory in VASP, a plane-wave PAW code, using optB86b-vdW, a nonlocal van der Waals functional, with spin. DFT starts from a learned potential's guess (PET-MAD or PET-OMat) where that lies near the starting structure, and from the starting structure too where the guess goes far. A few collinear magnetic orders are tried wherever a moment survives, and the relaxation keeps the starting symmetry unless such an order lowers it. All this is at 0 K, for perfectly ordered crystals, without zero-point energy, spin–orbit coupling or a Hubbard U. VASP gives the energies, forces and stresses, and our own optimiser moves the atoms and the cell, with the stress corrected for the finite cutoff.", "caveats": ["This functional's exchange is a GGA's, which makes a magnetic insulator's gap far too narrow, or closes it. In our test rev-vdW-DF2 gave NiCl₂ 1.0 eV, where HSE06 gave 4.2.", "The ground state's runs didn't search the filling of the open d or f shell, so a state of lower energy, perhaps with a gap, may have been missed."]}, "notes": ["This functional's exchange is a GGA's, which makes a magnetic insulator's gap far too narrow, or closes it. In our test rev-vdW-DF2 gave NiCl₂ 1.0 eV, where HSE06 gave 4.2."], "values": {"volume_Å3_per_atom": 9.66, "density_g_per_cm3": 5.15, "formation_energy_eV_per_atom": -2.469, "band_gap_eV": 0.0, "magnetic_order": "antiferromagnetic", "net_spin_moment_μB_per_formula_unit": 0.0, "largest_atomic_spin_moment_μB": 1.07}, "structure": {"cell": {"a": 4.848, "c": 14.232}, "sites": [["V", "12c", 0, 0, 0.1578], ["O", "18e", 0.3221, 0, 0.25]], "relaxed_in": "optB86b-vdW", "starting_structure": "a measured one from the Crystallography Open Database", "before_relaxation": {"space_group": "R-3c", "cell": {"a": 4.942, "c": 14.016}, "sites": [["V", "12c", 0, 0, 0.1533], ["O", "18e", 0.3198, 0, 0.25]]}}, "measured": ["Measured at an unlisted temperature: a = 4.942 Å and c = 14.016 Å (Rozier et al., Zeitschrift für anorganische und allgemeine Chemie 628, 1236, 2002; COD 1532124). The relaxed volume is 2.3% smaller. In the measured cell, the relaxed fractional coordinates put every atom within 0.07 Å of its measured place."], "notes_on_the_results": {"notes": ["Relaxed V₂O₃: space group R-3c, 10 atoms in the primitive cell, 9.66 Å³ per atom, 5.15 g/cm³", "Neighbours: V has 6 O (3 at 1.96 and 3 at 2.04 Å) [VO₆ octahedron, angles 83 to 93°]. O has 4 V (2 at 1.96 and 2 at 2.04 Å). The shortest V–V distance is 2.62 Å.", "Formation energy: −2.469 eV per atom, from bcc V (space group Im-3m) and O₂ molecules.", "Magnetism: undecided, since the lowest states are too close to rank with confidence. One has a net moment of 2.2 μB per formula unit, and the results here are for another, which is antiferromagnetic, with no net moment. Spins are opposed in all of the V–V pairs at 2.62 Å and in 1/3 at 2.81 Å. The moments within atomic spheres, whose radii are about 0.4 of each atom's shortest bond and so grow with it, are V ±1.07 μB.", "This is the lowest state found from 12 collinear starts. On the structure relaxed from parallel spins, rougher runs with fewer k-points give the states these energies in meV per V, by the share of V–V pairs that are opposed: parallel (0.8 μB on V), 0; all at 2.57 Å, 2/3 at 2.79 Å and 1/3 at 3.66 Å, +6.2; this order (all at 2.57 Å, 1/3 at 2.79 Å and 2/3 at 3.66 Å), +7.1; half at 2.57 Å, all at 2.79 Å and half at 3.66 Å, +13.4. With each relaxed and with the full k-points, this state lies 4.3 meV per V below parallel spins. The list leaves out further states, from +15.8 up.", "This order strains the crystal by up to 1.3% and shifts atoms by up to 0.05 Å, which is averaged out in the structure above. Before that averaging, V has 6 O at 1.94 to 2.05 Å.", "Band gap (optB86b-vdW): none, so it is a metal. The density of states at the Fermi level, averaged over about 0.1 eV, is 0.47 per eV per atom."]}, "run_times": {"this_calculation": ["VASP, optB86b-vdW single point, 9 runs (10 atoms): from 47 s (196 k-points, light settings) to 2.2 min (448 k-points, spin-polarised) on 16 vCPUs (AMD EPYC), summing to 11 min.", "VASP, optB86b-vdW single point, 11 runs (spin-polarised): from 1.7 min (20 atoms, 98 k-points, light settings) to 14 min (40 atoms, 64 k-points, light settings) on 32 vCPUs, summing to 58 min.", "The learned potential PET-OMat, finite-difference Hessian to precondition DFT's relaxation, 5 runs: from 10 s (10 atoms) to 13 s (20 atoms) on 4 vCPUs (AMD EPYC), summing to 59 s.", "VASP, optB86b-vdW relaxation, 2 runs (10 atoms, 6×6×6 k-mesh, spin-polarised): 3.2 min (3 steps) and 11 min (7 steps) on 16 vCPUs (AMD EPYC).", "VASP, optB86b-vdW relaxation, 3 runs (20 atoms, 96 k-points, spin-polarised): from 10 min (5 steps) to 19 min (6 steps) on 32 vCPUs (AMD EPYC), summing to 46 min.", "VASP, optB86b-vdW single point with band energies (20 atoms, 224 k-points, bands at 198 k-points, spin-polarised): 19 min on 32 vCPUs (Intel Xeon).", "Together these used 72 vCPU-hours."]}}